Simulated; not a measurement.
{"formula": "K2USn2S6", "space_group": "C2/m", "property": "Mössbauer parameters", "of": {"nucleus": "119Sn"}, "method": {"name": "r²SCAN+rVV10", "program": "dft", "known_error": "In our tests its isomer shifts missed 27 measured ones by 0.12 mm/s on average, and its splittings were typically a quarter off, and too large for tin(II)."}, "notes": ["The parameters are for atoms at rest. Velocities are for the γ ray of 23.87 keV. The splitting has the sign of eQVzz, for the excited level's tabulated quadrupole moment Q of −132 mb (Stone, IAEA, INDC(NDS)-0833, 2021).", "The isomer shift is against CaSnO₃ or SnO₂, from the density at the nucleus by a straight line that is fitted to the measured shifts of 27 sites. How well it ranks similar crystals hasn't been tested.", "Spin–orbit coupling is left out, which can move the gradients at and beside U and Sn. In our tests it moved some heavy elements' by next to nothing, and Bi's in Bi₂Se₃ by over half.", "The remaining notes are on the crystal's structure and ground state.", "The ground state's two gaps alone don't show whether spin–orbit coupling has inverted the bands.", "With spin–orbit coupling a gap in r²SCAN+rVV10 is usually too narrow, unless the bands are inverted, so it needn't be nearer the real one than the gap without."], "caution": "The crystal's structure or ground state is in some doubt; see the notes after the results.", "values": {"sites": {"Sn": {"isomer_shift_mm_per_s": 3.68, "quadrupole_splitting_mm_per_s": -0.2, "Vzz_1e21_V_per_m2": 2.37, "asymmetry": 0.34, "Vzz_axis": "towards a neighbouring S"}}}, "structure": {"cell": {"a": 7.14, "b": 12.113, "c": 7.594, "beta": 109.16}, "sites": [["K", "4g", 0, 0.1767, 0], ["U", "2c", 0, 0, 0.5], ["Sn", "4h", 0, 0.331, 0.5], ["S", "4i", 0.2286, 0, 0.3033], ["S", "8j", 0.2217, 0.1549, 0.6976]], "relaxed_in": "r²SCAN+rVV10", "starting_structure": "a calculated one from the Alexandria database"}, "ground_state": {"method": "r²SCAN+rVV10", "program": "dft", "energy_above_hull_meV_per_atom": 70, "magnetic_order": "none"}, "notes_on_the_results": {"notes": ["By Löwdin's projections, Sn's valence shell holds 1.83 s and 1.62 p electrons, of which the p orbital along the axis of Vzz holds 0.53 electrons, and the two across it 0.55 each on average. These counts move charge from anions to cations, so they compare only between sites with like neighbours, and to about 0.03 electron. In our tests an imbalance of under 0.2 electron followed the gradient poorly. In a few test crystals an s electron was worth about +3.6 mm/s of shift, and a p electron −0.4.", "The remaining notes are on the crystal's structure and ground state.", "At its size, the gap in r²SCAN+rVV10 is typically 20 to 40% too narrow, by our tests, and can be under half the real one."]}, "run_times": {"this_property": ["r²SCAN+rVV10 single point with electric field gradients (11 atoms, 135 k-points): 11 s on 16 vCPUs (AMD EPYC).", "r²SCAN+rVV10 single point (11 atoms, 135 k-points): 14 s on 16 vCPUs (AMD EPYC).", "Together these used 6.7 vCPU-minutes."]}}